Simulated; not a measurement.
{"title": "P in place of Si, by its depth in Si(001)-2×1, with its top two layers of Ge", "sort": "surface segregation", "process": "epitaxy on Si from the vapour, or its doping, pretreatment or contamination", "equation": "P (deep) + Si (shallow) → P (shallow) + Si (deep)", "surface": "Si(001)-2×1, with its top two layers of Ge: rows of dimers, eight to a cell. It is clean.", "series": [{"series": "surface segregation, as the top layers change (dopant: P; crystal: Si; face: (001)-2×1; cover: none)", "what_changes": "the top layers", "here": "with its top two layers of Ge, where the dopant replaces only Si, whose outermost layer is the buried third one"}, {"series": "surface segregation, as the dopant changes (crystal: Si; face: (001)-2×1; cover: none; top layers: with its top two layers of Ge; where the dopant replaces only Si, whose outermost layer is the buried third one)", "what_changes": "the dopant", "here": "P"}], "method": {"slab": "The slab has 14 atomic layers, and was built at the bulk's r²SCAN+rVV10 lattice constants. Its lowest two layers are held, as is the underside's ending of H. The top's reconstruction and cover were chosen, and weren't tested against others. The dopant was relaxed from the lattice's sites. No other form, such as an interstitial, was searched for. For this record DFT relaxed all but the 64 held atoms of the slab's 256 (Ge₃₂Si₁₉₁PH₃₂), in a periodic cell of 15.37 by 15.37 Å at 90° (2.36 nm²) that is 32.5 Å high.", "dft": "Plane-wave PAW DFT in our DFT code, with a cutoff of 510 eV (around which the plane waves fade out), the single k-point (0.25, 0.25), Gaussian smearing of 0.02 eV and a dipole correction. Structures were converged on r²SCAN+rVV10's own forces, to 0.03 eV/Å unless a doubt says otherwise, by our optimiser, in which a learned potential only chooses the next point. Each energy is then a single point with a search for lower electronic states, magnetic ones included. The values in HSE06-D3(BJ), rev-vdW-DF2 and RPBE are such single points on r²SCAN+rVV10's structures, and not those methods' own minima or saddles. RPBE has no dispersion term, so can put a state that dispersion binds, as it does a large adsorbed molecule, far too high. The values on a finer k-mesh are single points on the same structures.", "search": "Each slab was relaxed by DFT from the built lattice, with no search for rebuilt forms, so a lower form may exist."}, "known_errors": ["This sort of step missed our check against measurements. Against 6 measured segregation enthalpies on Si(001) and Ge(001), r²SCAN+rVV10 was off by 0.29 eV on average (53% of their mean size), and too low in 4. On the same structures the error was 0.30 eV (53%) in HSE06-D3(BJ), 0.26 eV (47%) in rev-vdW-DF2, 0.28 eV (51%) in RPBE. Of 9 differences over 0.3 eV between those cases, r²SCAN+rVV10 had the right sign in 8, and was off by 0.39 eV (72%) on average. The references are all one laboratory's, from growth that may not have reached equilibrium, and no compound was checked.", "On our structures, mostly of non-metals, VASP's single points repeated 133 of r²SCAN+rVV10's barriers to 0.008 eV on average (1% of their mean size), and 159 reaction energies to 0.012 eV (1%). A finer k-mesh moved such values by under 0.01 eV on average (under 1%), and by 0.17 eV at most.", "Segregation energies can depend more on the k-mesh than that average, where the dopant gives a carrier. A dopant can also give its carrier to the surface's own states, and its energy then needn't have levelled off by the deep reference's layer.", "Energies are electronic ones, extrapolated to no smearing, with no zero-point, thermal or entropy terms and no spin–orbit coupling. They hold for this slab and coverage, and the slab's size wasn't varied for this case."], "doubts": ["Some of these results are doubtful; see the notes after them."], "values": [{"quantity": "segregation energy to the third atomic layer (between the dimer rows)", "definition": "The neutral slab's energy with the P atom there, less that with it in the ninth atomic layer, so it's negative where the shallower site is favoured. There is one P atom to 236 Å² of the face, so neither state is the dilute bulk's. A state whose carrier was spread out was also relaxed from the structure and moments of one in which it's trapped.", "eV": {"r²SCAN+rVV10": -0.09, "HSE06-D3(BJ)": -0.15, "rev-vdW-DF2": -0.08, "RPBE": -0.16, "r²SCAN+rVV10 on a finer k-mesh": -0.02}, "agreement": "The slab's 3 methods with dispersion agree on the sign, and span 0.07 eV. RPBE, without dispersion, has the same sign as r²SCAN+rVV10."}, {"quantity": "segregation energy to the third atomic layer (under a dimer row)", "definition": "As for the value before, at this site.", "eV": {"r²SCAN+rVV10": -0.56, "HSE06-D3(BJ)": -0.61, "rev-vdW-DF2": -0.47, "RPBE": -0.55, "r²SCAN+rVV10 on a finer k-mesh": -0.49}, "agreement": "The slab's 3 methods with dispersion agree on the sign, and span 0.14 eV, or 25% of r²SCAN+rVV10's value. RPBE, without dispersion, has the same sign as r²SCAN+rVV10."}, {"quantity": "segregation energy to the fourth atomic layer (between the dimer rows)", "definition": "As for the value before, at this site.", "eV": {"r²SCAN+rVV10": -0.15, "HSE06-D3(BJ)": -0.18, "rev-vdW-DF2": -0.1, "RPBE": -0.15, "r²SCAN+rVV10 on a finer k-mesh": -0.07}, "agreement": "The slab's 3 methods with dispersion agree on the sign, and span 0.08 eV, or 53% of r²SCAN+rVV10's value. RPBE, without dispersion, has the same sign as r²SCAN+rVV10."}, {"quantity": "segregation energy to the fourth atomic layer (under a dimer row)", "definition": "As for the value before, at this site.", "eV": {"r²SCAN+rVV10": -0.41, "HSE06-D3(BJ)": -0.43, "rev-vdW-DF2": -0.35, "RPBE": -0.34, "r²SCAN+rVV10 on a finer k-mesh": -0.41}, "agreement": "The slab's 3 methods with dispersion agree on the sign, and span 0.08 eV, or 20% of r²SCAN+rVV10's value. RPBE, without dispersion, has the same sign as r²SCAN+rVV10."}, {"quantity": "segregation energy to the sixth atomic layer", "definition": "As for the value before, at this site.", "eV": {"r²SCAN+rVV10": -0.15, "HSE06-D3(BJ)": -0.19, "rev-vdW-DF2": -0.09, "RPBE": -0.16, "r²SCAN+rVV10 on a finer k-mesh": -0.08}, "agreement": "The slab's 3 methods with dispersion agree on the sign, and span 0.10 eV, or 67% of r²SCAN+rVV10's value. RPBE, without dispersion, has the same sign as r²SCAN+rVV10."}], "notes": ["HSE06-D3(BJ)'s values are less sure, since the program warned of the state “P in the fourth atomic layer (under a dimer row)” and the state “P in the ninth atomic layer” (gap may close)."], "states": {"about": "All of these are r²SCAN+rVV10's, unless a key names another method. An atom's number is its place in the cell, and a bonded neighbour is any atom within about 1.3 times the sum of the covalent radii, which at a saddle can be a mere contact. Bader's charges are left out where their basins were doubtful, and on a slab with covalent bonds between like atoms, where their signs can mislead. Löwdin's are on another scale, and are too positive by the electrons that their orbitals miss, as their mean shows. Atoms' moments are Hirshfeld's. A slab's gap and edges are those of the whole thin slab at its k-points, surface states and underside included, so they aren't the material's own. Those points omit Γ, so they can overstate even the slab's gap, and serve only to compare states. The dipole is the whole cell's, and is positive where its positive end is on top.", "each": [{"state": "P in the third atomic layer (between the dimer rows)", "formula": "Ge₃₂Si₁₉₁PH₃₂", "forms_relaxed_by_dft": 3, "bonded_neighbours_Å": {"P38": "Si54 2.34, Si58 2.34, Ge22 2.40, Ge23 2.42"}, "loewdin_charges_e": {"P38": 0.07, "mean of all atoms": 0.04}, "moments_muB": {"cell": 1.0, "Ge12": 0.52}, "gap_eV": {"r²SCAN+rVV10": 0.36, "HSE06-D3(BJ)": 0.64}, "band_edges_from_the_vacuum_eV": {"r²SCAN+rVV10": {"highest_filled": -4.73, "lowest_empty": -4.37}, "HSE06-D3(BJ)": {"highest_filled": -4.77, "lowest_empty": -4.13}}, "dipole_e_Å": -0.17, "positions_Å": "Ge22 3.79 5.64 23.27; Ge23 7.79 5.93 23.31; P38 5.79 5.76 21.96; Si54 5.78 3.85 20.61; Si58 5.76 7.68 20.62"}, {"state": "P in the third atomic layer (under a dimer row)", "formula": "Ge₃₂Si₁₉₁PH₃₂", "forms_relaxed_by_dft": 2, "bonded_neighbours_Å": {"P39": "Si59 2.29, Si55 2.29, Ge23 2.38, Ge24 2.39"}, "loewdin_charges_e": {"P39": 0.05, "mean of all atoms": 0.04}, "moments_muB": {"cell": 1.0, "Ge12": 0.55}, "gap_eV": {"r²SCAN+rVV10": 0.57, "HSE06-D3(BJ)": 0.89}, "band_edges_from_the_vacuum_eV": {"r²SCAN+rVV10": {"highest_filled": -4.92, "lowest_empty": -4.35}, "HSE06-D3(BJ)": {"highest_filled": -4.99, "lowest_empty": -4.1}}, "dipole_e_Å": -0.18, "positions_Å": "Ge23 7.83 5.85 23.26; Ge24 11.43 5.74 23.31; P39 9.64 5.79 21.72; Si55 9.61 3.88 20.47; Si59 9.62 7.70 20.46"}, {"state": "P in the fourth atomic layer (between the dimer rows)", "formula": "Ge₃₂Si₁₉₁PH₃₂", "forms_relaxed_by_dft": 3, "bonded_neighbours_Å": {"P58": "Si74 2.35, Si75 2.35, Si42 2.36, Si38 2.36"}, "loewdin_charges_e": {"P58": 0.03, "mean of all atoms": 0.04}, "moments_muB": {"cell": 1.0, "Ge12": 0.53}, "gap_eV": {"r²SCAN+rVV10": 0.39, "HSE06-D3(BJ)": 0.68}, "band_edges_from_the_vacuum_eV": {"r²SCAN+rVV10": {"highest_filled": -4.78, "lowest_empty": -4.39}, "HSE06-D3(BJ)": {"highest_filled": -4.83, "lowest_empty": -4.15}}, "dipole_e_Å": -0.27, "positions_Å": "Si38 5.81 5.77 21.99; Si42 5.81 9.60 21.99; P58 5.76 7.69 20.61; Si74 3.89 7.69 19.19; Si75 7.65 7.69 19.20"}, {"state": "P in the fourth atomic layer (under a dimer row)", "formula": "Ge₃₂Si₁₉₁PH₃₂", "forms_relaxed_by_dft": 2, "bonded_neighbours_Å": {"P59": "Si75 2.32, Si43 2.32, Si39 2.32, Si76 2.32"}, "loewdin_charges_e": {"P59": 0.02, "mean of all atoms": 0.04}, "moments_muB": {"cell": 1.0, "Ge8": 0.15, "Ge16": 0.14}, "gap_eV": {"r²SCAN+rVV10": 0.17, "HSE06-D3(BJ)": 0.27}, "band_edges_from_the_vacuum_eV": {"r²SCAN+rVV10": {"highest_filled": -4.49, "lowest_empty": -4.33}, "HSE06-D3(BJ)": {"highest_filled": -4.36, "lowest_empty": -4.08}}, "dipole_e_Å": -0.2, "positions_Å": "Si39 9.62 5.79 21.79; Si43 9.62 9.58 21.79; P59 9.60 7.69 20.46; Si75 7.67 7.69 19.18; Si76 11.55 7.69 19.21"}, {"state": "P in the sixth atomic layer", "formula": "Ge₃₂Si₁₉₁PH₃₂", "forms_relaxed_by_dft": 3, "bonded_neighbours_Å": {"P87": "Si102 2.33, Si71 2.34, Si75 2.35, Si103 2.35"}, "loewdin_charges_e": {"P87": 0.03, "mean of all atoms": 0.04}, "moments_muB": {"cell": 1.0, "Ge12": 0.53}, "gap_eV": {"r²SCAN+rVV10": 0.4, "HSE06-D3(BJ)": 0.69}, "band_edges_from_the_vacuum_eV": {"r²SCAN+rVV10": {"highest_filled": -4.81, "lowest_empty": -4.4}, "HSE06-D3(BJ)": {"highest_filled": -4.86, "lowest_empty": -4.16}}, "dipole_e_Å": -0.47, "positions_Å": "Si71 7.67 3.85 19.17; Si75 7.65 7.68 19.20; P87 7.66 5.77 17.83; Si102 5.78 5.77 16.46; Si103 9.60 5.77 16.51"}, {"state": "P in the ninth atomic layer", "formula": "Ge₃₂Si₁₉₁PH₃₂", "forms_relaxed_by_dft": 3, "bonded_neighbours_Å": {"P139": "Si151 2.34, Si155 2.34, Si122 2.34, Si123 2.35"}, "loewdin_charges_e": {"P139": 0.03, "mean of all atoms": 0.04}, "moments_muB": {"cell": 1.0}, "gap_eV": {"r²SCAN+rVV10": 0.1, "HSE06-D3(BJ)": 0.16}, "band_edges_from_the_vacuum_eV": {"HSE06-D3(BJ)": {"highest_filled": -4.28, "lowest_empty": -4.13}}, "dipole_e_Å": -0.67, "positions_Å": "Si122 5.77 7.69 15.10; Si123 9.60 7.69 15.13; P139 7.69 7.69 13.75; Si151 7.69 5.77 12.41; Si155 7.69 9.60 12.41"}]}, "notes_on_the_results": {"doubts": ["In the deep reference the dopant's carrier is spread out, while with the dopant in some shallower sites it's trapped on one other atom. Those values include that trapping, which a hybrid tends to favour.", "In the deep reference the dopant's carrier lies mostly on atoms of the surface. So that is no neutral dopant in the bulk, and each value depends on the reference's depth, through the two charges' attraction."]}, "run_times": ["r²SCAN+rVV10 relaxation in our DFT code, with the learned potential PET-MAD choosing the steps, 16 runs (256 atoms): 554 to 2,523 s each on 16 vCPUs (AMD EPYC, Intel Xeon).", "r²SCAN+rVV10 single point in our DFT code, with a search for lower electronic states, 16 runs (256 atoms): 356 to 1,122 s each on 16 vCPUs (AMD EPYC, Intel Xeon).", "rev-vdW-DF2 single point in our DFT code, with a search for lower electronic states, 6 runs (256 atoms): 384 to 805 s each on 16 vCPUs (AMD EPYC, Intel Xeon).", "RPBE single point in our DFT code, with a search for lower electronic states, 6 runs (256 atoms): 263 to 587 s each on 16 vCPUs (AMD EPYC).", "HSE06-D3(BJ) single point in our DFT code, with a search for lower electronic states, 6 runs (256 atoms): 36 to 42 s each on one H200.", "a run of our DFT code that needed more memory, 6 runs (256 atoms): 728 to 1,102 s each on 60 vCPUs (AMD EPYC).", "r²SCAN+rVV10 single point in our DFT code, with a search for lower electronic states, 6 runs (256 atoms): 744 to 1,349 s each on 32 vCPUs (AMD EPYC)."]}